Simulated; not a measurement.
{"formula": "BaLaPt2Sb2", "space_group": "P-3m1", "property": "Mössbauer parameters", "of": {"nucleus": "121Sb"}, "method": {"name": "r²SCAN+rVV10", "program": "dft", "known_error": "In our tests its isomer shifts missed 16 measured ones by 0.5 mm/s on average, and its quadrupole couplings missed 83 measured ones of various elements, three of them Sb's, by 10% in the median."}, "notes": ["The parameters are for atoms at rest. Velocities are for the γ ray of 37.13 keV. The coupling is eQVzz, for the ground level's tabulated quadrupole moment Q of −543 mb (Stone, IAEA, INDC(NDS)-0833, 2021).", "The isomer shift is against InSb, from the density at the nucleus by a straight line that is fitted to the measured shifts of 16 sites. In our tests that line put InSb itself at +0.47 mm/s, and not at zero. How well it ranks similar crystals hasn't been tested.", "Spin–orbit coupling is left out, which can move the gradients at and beside Pt and Sb. In our tests it moved some heavy elements' by next to nothing, and Bi's in Bi₂Se₃ by over half."], "structure": {"cell": {"a": 4.551, "c": 9.153}, "sites": [["Ba", "1a", 0, 0, 0], ["La", "1b", 0, 0, 0.5], ["Pt", "2d", "1/3", "2/3", 0.2864], ["Sb", "2d", "1/3", "2/3", 0.7419]], "relaxed_in": "r²SCAN+rVV10", "starting_structure": "a guess, made by putting other elements into another crystal's structure, and relaxing or resizing it with learned potentials"}, "values": {"sites": {"Sb": {"isomer_shift_mm_per_s": 1.75, "quadrupole_coupling_mm_per_s": 8.25, "Vzz_1e21_V_per_m2": -18.8, "asymmetry": 0, "Vzz_axis": "along c"}}}, "ground_state": {"method": "r²SCAN+rVV10", "program": "dft", "energy_above_hull_meV_per_atom": 0, "magnetic_order": "none"}, "notes_on_the_results": {"notes": ["By Löwdin's projections, Sb's valence shell holds 1.52 s and 3.71 p electrons, of which the p orbital along the axis of Vzz holds 1.38 electrons, and the two across it 1.16 each on average. These counts move charge from anions to cations, so they compare only between sites with like neighbours, and to about 0.03 electron. In our tests such counts followed large changes of a gradient, but not always those of about 10%. In a few test crystals an s electron was worth about −19 mm/s of shift, and a p electron +1.", "The remaining notes are on the crystal's structure and ground state.", "Spin–orbit coupling takes the ground state's density of states at the Fermi level from 0.26 to 0.35 per eV per atom."]}, "run_times": {"this_property": ["r²SCAN+rVV10 single point with electric field gradients, 2 runs (6 atoms): 12 s (1,344 k-points) and 16 s (2,916 k-points) on 16 vCPUs (AMD EPYC).", "r²SCAN+rVV10 single point (6 atoms, 576 k-points): 21 s on 4 vCPUs (AMD EPYC).", "Together these used 8.9 vCPU-minutes."]}}